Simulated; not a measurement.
{"formula": "CaIn2SnBi2", "space_group": "Pmc2_1", "property": "electric field gradients and quadrupole couplings", "method": {"name": "r²SCAN+rVV10", "program": "dft", "known_error": "In our tests on 74 crystals, 83 quadrupole couplings of various elements lay typically 10% from the measured ones, and within 25% four times in five, though small ones can be far off."}, "notes": ["The gradients are for atoms at rest. Vzz is the tensor's principal value of largest size. A coupling is the size of eQVzz/h, for the isotope's tabulated quadrupole moment Q (Stone, IAEA, INDC(NDS)-0833, 2021, and for Bi arXiv:2503.19488). A site's number counts its element's sites in the structure's order. The gradients are calculated with harder PAW data than usual, which can change the gradients at elements other than Bi by about a tenth.", "Spin–orbit coupling is left out, which can move the gradients at and beside In, Sn and Bi. In our tests it moved some heavy elements' by next to nothing, and Bi's in Bi₂Se₃ by over half."], "caution": "Some of these results are doubtful; see the notes after them.", "values": {"sites": {"Ca": {"Vzz_1e21_V_per_m2": 0.98, "asymmetry": 0.49, "isotope": "43Ca", "quadrupole_coupling_size_MHz": 0.962, "highest_NQR_line_MHz": 0.201}, "In1": {"Vzz_1e21_V_per_m2": 5.6, "asymmetry": 0.87, "isotope": "115In", "quadrupole_coupling_size_MHz": 105, "highest_NQR_line_MHz": 16.3}, "In2": {"Vzz_1e21_V_per_m2": 5.08, "asymmetry": 0.3, "isotope": "115In", "quadrupole_coupling_size_MHz": 94.7, "highest_NQR_line_MHz": 15.7}, "Sn": {"Vzz_1e21_V_per_m2": -11.6, "asymmetry": 0.2}, "Bi1": {"Vzz_1e21_V_per_m2": -34.6, "asymmetry": 0.59, "Vzz_axis": "at 87° to its shortest bond (to Sn)", "isotope": "209Bi", "quadrupole_coupling_size_MHz": 353, "highest_NQR_line_MHz": 57.2}, "Bi2": {"Vzz_1e21_V_per_m2": -46.9, "asymmetry": 0.41, "Vzz_axis": "along a", "isotope": "209Bi", "quadrupole_coupling_size_MHz": 479, "highest_NQR_line_MHz": 78.7}}}, "structure": {"cell": {"a": 4.584, "b": 11.012, "c": 7.149}, "sites": [["Ca", "2a", 0, 0.0441, 0], ["In", "2a", 0, 0.3584, 0.2155], ["In", "2b", 0.5, 0.4561, 0.4815], ["Sn", "2b", 0.5, 0.1505, 0.7097], ["Bi", "2a", 0, 0.3357, 0.7807], ["Bi", "2b", 0.5, 0.1541, 0.2908]], "relaxed_in": "r²SCAN+rVV10", "starting_structure": "a calculated one from the Alexandria database"}, "ground_state": {"method": "r²SCAN+rVV10", "program": "dft", "energy_above_hull_meV_per_atom": 109, "magnetic_order": "none"}, "notes_on_the_results": {"notes": ["By Löwdin's projections, Bi1's p orbital along the axis of Vzz holds 1.13 electrons, and the two across it 0.97 each on average; Bi2's p orbital along the axis of Vzz holds 1.32 electrons, and the two across it 1.07 each on average. These counts move charge from anions to cations, so they compare only between sites with like neighbours, and to about 0.03 electron. In our tests such counts followed large changes of a gradient, but not always those of about 10%.", "At Ca, In1, In2 and Sn, a coarser mesh of k-points may change the gradient by up to a quarter, or by 0.04 × 10²¹ V/m² where it is small.", "Where the asymmetry is near 1, Vzz's sign and axis say little."]}, "run_times": {"this_property": ["r²SCAN+rVV10 single point with electric field gradients, 2 runs (12 atoms, 800 eV cutoff): 58 s (240 k-points) and 2.0 min (560 k-points) on 16 vCPUs (AMD EPYC).", "r²SCAN+rVV10 single point (12 atoms, 240 k-points): 26 s on 16 vCPUs (AMD EPYC).", "Together these used 54 vCPU-minutes."]}}